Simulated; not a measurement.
{"series": "A radical breaks one of a surface atom's bonds (the etchant: X; the surface: Si(110), with one H on each top Si atom; the site: 1; the bond: to *Si (a back bond); the atom's end groups: X₂; the atom's bonds to the solid: 2; the atom that the radical attacks: the reacting one; the earlier steps: 1 × HX)", "what_changes": "the halogen X", "about": "These values are gathered from the members' own records, and the series may have further members that aren't given here. A pair of members is compared in the methods that have both. The methods disagree on it if two put it in opposite orders, each by more than any stated margin, and it's otherwise too close to tell if one is within that margin. Signs are counted likewise. A percentage is null where the mean size is within the margin. Agreement between methods doesn't show that they're right.", "quantities": [{"quantity": "the reaction energy, in eV", "methods_and_checks": [{"for": ["F"], "about": "Plane-wave PAW DFT on slabs in the DFT code, with no zero-point terms. A learned potential proposed the structures, r²SCAN+rVV10 converged them, and any other method is a single point on those. For five abstractions of H from silanes and germane by H or Br atoms in the gas, whose measured activation energies are 0.03 to 0.22 eV, r²SCAN+rVV10 and HSE06-D3(BJ) gave no barrier, and CCSD(T) on r²SCAN+rVV10's paths was 67% too low, so all missed our mark. The highest step of one atom's removal didn't predict the measured activation energies of eight whole etches of Si and SiO₂, and missed our mark. Three of those, all by halogens or their atoms, had a stage for which no path to a stable product was found, and the other five were off by 0.8 eV on average (about 80%). RPBE has no dispersion term, so can put a state that dispersion binds, as it does a large adsorbed molecule, far too high. The methods' agreement is therefore also counted without it. A value “on a cluster” is a hybrid's on the slab, corrected to the named method on a cluster that is cut from it, and so isn't independent of that hybrid's."}, {"for": ["Cl", "Br", "I"], "about": "Plane-wave PAW DFT on slabs in the DFT code, with no zero-point terms. A learned potential proposed the structures, r²SCAN+rVV10 converged them, and any other method is a single point on those. For five abstractions of H from silanes and germane by H or Br atoms in the gas, whose measured activation energies are 0.03 to 0.22 eV, r²SCAN+rVV10 and HSE06-D3(BJ) gave no barrier, and CCSD(T) on r²SCAN+rVV10's paths was 67% too low, so all missed our mark. The highest step of one atom's removal didn't predict the measured activation energies of eight whole etches of Si and SiO₂, and missed our mark. Three of those, all by halogens or their atoms, had a stage for which no path to a stable product was found, and the other five were off by 0.8 eV on average (about 80%). RPBE has no dispersion term, so can put a state that dispersion binds, as it does a large adsorbed molecule, far too high. The methods' agreement is therefore also counted without it."}], "members": [{"member": "F", "note": "Its own record lists a doubt. Earlier steps pressed their atoms into a tight place, and the value includes the relief of any strain there.", "r²SCAN+rVV10": -4.62, "CCSD(T) on a cluster": -4.56, "HSE06-D3(BJ)": -4.39, "rev-vdW-DF2": -4.7, "RPBE": -4.56, "ωB97M-V on a cluster": -4.51}, {"member": "Cl", "note": "Its own record lists a doubt. Earlier steps pressed their atoms into a tight place, and the value includes the relief of any strain there.", "r²SCAN+rVV10": -3.19, "HSE06-D3(BJ)": -3.0, "rev-vdW-DF2": -3.08, "RPBE": -3.14}, {"member": "Br", "note": "Its own record lists a doubt. Earlier steps pressed their atoms into a tight place, and the value includes the relief of any strain there.", "r²SCAN+rVV10": -2.78, "HSE06-D3(BJ)": -2.59, "rev-vdW-DF2": -2.64, "RPBE": -2.63}, {"member": "I", "note": "Its own record lists a doubt. Earlier steps pressed their atoms into a tight place, and the value includes the relief of any strain there.", "r²SCAN+rVV10": -2.36, "HSE06-D3(BJ)": -2.26, "rev-vdW-DF2": -2.23, "RPBE": -2.11}], "agreement": {"margin": 0.03, "all methods but CCSD(T) on a cluster and RPBE and ωB97M-V on a cluster": {"on_each_member's_sign": {"agree": 4, "disagree": 0}, "on_each_pair's_order": {"agree": 6, "disagree": 0}}, "all methods": {"on_each_member's_sign": {"agree": 4, "disagree": 0}, "on_each_pair's_order": {"agree": 6, "disagree": 0}}, "HSE06-D3(BJ) against r²SCAN+rVV10": {"on_each_member's_sign": {"agree": 4, "disagree": 0}, "on_each_pair's_order": {"agree": 6, "disagree": 0}, "mean_difference": 0.178, "mean_absolute_difference_as_percent_of_the_mean_size": 5.5, "mean_absolute_difference_in_changes_between_members_as_percent_of_their_mean_size": 5.4}, "rev-vdW-DF2 against r²SCAN+rVV10": {"on_each_member's_sign": {"agree": 4, "disagree": 0}, "on_each_pair's_order": {"agree": 6, "disagree": 0}, "mean_difference": 0.075, "mean_absolute_difference_as_percent_of_the_mean_size": 3.6, "mean_absolute_difference_in_changes_between_members_as_percent_of_their_mean_size": 9.5}, "RPBE against r²SCAN+rVV10": {"on_each_member's_sign": {"agree": 4, "disagree": 0}, "on_each_pair's_order": {"agree": 6, "disagree": 0}, "mean_difference": 0.128, "mean_absolute_difference_as_percent_of_the_mean_size": 3.9, "mean_absolute_difference_in_changes_between_members_as_percent_of_their_mean_size": 9.6}}}]}